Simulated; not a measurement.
{"formula": "Tm6Mn23", "space_group": "Fm-3m", "property": "relaxed structure and formation energy", "method": {"name": "r²SCAN", "program": "our DFT code", "known_error": "On magnetic metals in our tests, it missed measured formation enthalpies by 0.08 eV per atom and volumes by 2% on average. Its competing phases and elements may have used any of our builds. Put on one zero, their energies agreed within 0.13 meV per atom in nine of ten, but about one magnetic run in fifty ended in another state."}, "notes": ["A learned potential took the relaxation's first steps, and DFT finished it. No distortion of lower symmetry was looked for, except any that an order of spins or orbitals brings, so the crystal may be unstable against one.", "The hull is built from a list of measured and predicted phases of these elements, in the same method. Most of those were relaxed by a learned potential and then loosely by DFT, which in a few left the potential's cell as it was.", "The states at the Fermi level are averaged over about 0.1 eV.", "A label such as Mn1 counts that element's sites, in the structure's order.", "Our list of phases has no other structure of this formula, so none was compared.", "Tm is calculated as trivalent, with its 4f electrons held in the core, so their moment and levels are left out. Its PAW file is pslibrary's, regenerated with an added f projector that was set by agreement with VASP.", "Holding 4f in the core leaves false steps in formation energy from one lanthanide to the next. The energy above the hull mostly cancels these steps. A frozen 4f shell overstates the lanthanides' contraction.", "r²SCAN can give a metal moments that are too large, or that the real one lacks, and can choose the wrong order.", "r²SCAN's large moments on Mn made several metals' volumes over 5% too large in our tests."], "structure": {"cell": {"a": 12.6}, "sites": [["Tm", "24e", 0.2964, 0, 0], ["Mn", "4a", 0, 0, 0], ["Mn", "24d", 0, 0.25, 0.25], ["Mn", "32f", 0.1194, 0.1194, 0.1194], ["Mn", "32f", 0.3229, 0.3229, 0.3229]], "relaxed_in": "r²SCAN", "before_relaxation": {"source": "a calculated one from the Materials Project", "space_group": "Fm-3m", "cell": {"a": 11.903}, "sites": [["Tm", "24e", 0.2956, 0, 0], ["Mn", "4a", 0, 0, 0], ["Mn", "24d", 0, 0.25, 0.25], ["Mn", "32f", 0.1213, 0.1213, 0.1213], ["Mn", "32f", 0.3232, 0.3232, 0.3232]]}}, "values": {"formation_energy_eV_per_atom": -0.123, "energy_above_hull_meV_per_atom": 0, "band_gap_eV": 0.0, "states_at_fermi_level_per_eV_per_atom": 0.44, "unenhanced_sommerfeld_coefficient_mJ_per_K2_per_mol_of_atoms": 1.04, "density_g_per_cm3": 7.56, "volume_Å3_per_atom": 17.25, "magnetic_order_without_4f_moments": "ferrimagnetic", "kind_of_order_is_decided_in_this_method": true, "net_moment_without_4f_moments_μB_per_formula_unit": 34.78, "dimensions_of_bonding": 3, "is_polar": false, "nearest_neighbours_Å": {"Mn–Mn": 2.58, "Tm–Mn": 3.08}, "neighbours": {"Tm": "12 Mn (4 at 3.08, 4 at 3.17 and 4 at 3.20 Å) and 4 Tm at 3.63 Å", "Mn1": "8 Mn at 2.61 Å [cube]", "Mn2": "8 Mn (4 at 2.58 and 4 at 2.77 Å) and 4 Tm at 3.20 Å [icosahedron]", "Mn3": "10 Mn at 2.61 to 3.01 Å and 3 Tm at 3.08 Å", "Mn4": "9 Mn (3 at 2.58, 3 at 2.60 and 3 at 2.76 Å) and 3 Tm at 3.17 Å [icosahedron]"}, "lowest_mixture_of_other_formulas": [{"formula": "TmMn5", "space_group": "Amm2", "share_of_atoms": 0.759, "formation_energy_eV_per_atom": -0.068, "structure_is_by_analogy": true}, {"formula": "TmMn2", "space_group": "Cmcm", "share_of_atoms": 0.241, "formation_energy_eV_per_atom": -0.114, "structure_is_from": "the Materials Project"}], "energy_above_that_mixture_meV_per_atom": -44}, "measured": ["The measured magnetic order is ferrimagnetic, from the saturation moment (DeSavage et al., Journal of Applied Physics, 1965). The calculation holds the 4f electrons of Tm in the core, and so leaves out their moments.", "A real order can be non-collinear, or repeat over a longer distance than any of the few arrangements that are calculated."], "notes_on_the_results": {"notes": ["The formation energy is relative to hcp Tm (taken without spin, though weak 5d moments would lower that metal by about 25 meV per atom in r²SCAN with 4f frozen) and antiferromagnetic δ-Mn (lower in r²SCAN than its usual form)."]}, "run_times": {"relaxation_and_ground_state": ["The learned potential PET-OMat, first guess at the structure, which DFT may not use (29 atoms): 12 s on 4 vCPUs (AMD EPYC).", "Our DFT code, r²SCAN single point, with its SCF unconverged (29 atoms, 3×3×3 k-mesh, spin-polarised): 3.6 min on 4 vCPUs (AMD EPYC).", "Our DFT code, r²SCAN single point (29 atoms, 3×3×3 k-mesh, spin-polarised): 3.8 min on 16 vCPUs (AMD EPYC).", "Our DFT code, r²SCAN relaxation, 4 runs (29 atoms, 5×5×5 k-mesh, spin-polarised): from 24 s (2 steps) to 2.3 min (6 steps) on 16 vCPUs (AMD EPYC), summing to 4.5 min.", "Our DFT code, r²SCAN single point, 82 runs (spin-polarised): from 10 s to 2.9 min (both of those: 29 atoms, 5×5×5 k-mesh, light settings) on 16 vCPUs, summing to 78 min.", "Our DFT code, r²SCAN single point with band energies, 2 runs (29 atoms, 6×6×6 k-mesh, spin-polarised): 28 s (bands at 16 k-points) and 45 s (bands at 32 k-points) on 16 vCPUs.", "Together these used 23 vCPU-hours."]}}